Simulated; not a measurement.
{"formula": "MgSc2Se4", "space_group": "Fd-3m", "property": "point defect", "of": {"defect": "Mg on Sc's site"}, "method": {"name": "DD-RSH-CAM supercell at one k-point, with the atoms held where r²SCAN left them after a search in PBEsol, and corrected for its size", "program": "VASP 6.6.1, with our DFT code for the band gap and the permittivities, and pydefect 0.10.1 for the correction"}, "notes": ["Charges from +1 to −1 were calculated, in a supercell of 56 atoms whose images lie 11.2 Å apart. There, at one mean-value k-point, away from Γ, VASP relaxed eight defect structures with PBEsol, and then, with r²SCAN, the best at each charge that the defect held. A relaxation stops, often at its first step in the second functional, once it is predicted to gain under 4 meV more in the first or 8 meV in the second, and that gain is counted. One that runs out of steps may have up to 50 meV left. The size correction (after Kumagai and Oba) uses a static permittivity of 14.6.", "The remaining notes are on the crystal's structure and ground state.", "The gap in r²SCAN is typically 20 to 30% too narrow, by our tests."], "caution": "Some of these results are doubtful; see the notes after them.", "structure": {"origin_choice": 2, "cell": {"a": 11.176}, "sites": [["Mg", "8a", 0.125, 0.125, 0.125], ["Sc", "16d", 0.5, 0.5, 0.5], ["Se", "32e", 0.2575, 0.2575, 0.2575]], "relaxed_in": "r²SCAN", "starting_structure": "a calculated one from the Materials Project"}, "values": {"stable_charges": null, "transition_levels": null}, "ground_state": {"method": "r²SCAN", "program": "our DFT code", "energy_above_hull_meV_per_atom": 0, "magnetic_order": "none"}, "notes_on_the_results": {"notes": ["VASP then ran DD-RSH-CAM on two of the defect's structures and on the perfect cell, with the atoms held. Those are the states that were stable in r²SCAN or might become so, and the hybrid hasn't tested any other charge. The valence-band top is the perfect cell's highest level, moved by r²SCAN's step from its k-point to the true top, and the gap of 2.5 eV is DD-RSH-CAM's by our DFT code. DD-RSH-CAM's share of exact exchange falls from 100% at short range to 15% at long range, which is the inverse of the crystal's electronic permittivity, and is half way between at 0.4 Å.", "Its levels in DD-RSH-CAM aren't settled, since at a charge of 0 a carrier has a wide orbital, which in so small a cell gains up to 0.2 eV too much by exchange with itself.", "Counting from the valence-band top, the study from r²SCAN's energies, in HSE06's gap of 2.0 eV, has (0/−1) at 0.17 eV. That puts (0/−1) 1.86 eV below HSE06's conduction-band bottom. That study's energy at a charge of 0 isn't plain r²SCAN's, whose self-interaction tends to spread a carrier. The trapped hole's energy is taken from its orbital, as calculated in the same structure without that carrier.", "These further numbers aren't settled. By DD-RSH-CAM's own states, at 0 and −1, (0/−1) lies 0.23 eV above the valence-band top. The energy of so spread a hole depends on the cell. At its one k-point, the perfect crystal's highest filled level lies 0.13 eV below the valence-band top, and the hole gains up to 0.24 eV by exchange with itself.", "The remaining notes are on the crystal's structure and ground state.", "Learned potentials relaxed some other structures of this formula and put them higher, and DFT didn't calculate them, so one may still be lower."], "on_the_method": {"known_error": "This sort of defect wasn't checked systematically, but donors' levels deeper than 0.1 eV were 0.4 eV from measured ones on average, and anion vacancies' 0.2 eV."}}, "run_times": {"this_property": ["Our DFT code, r²SCAN DFPT permittivity and Born charges with their ground state (14 atoms, 4×4×4 k-mesh, further k-points of its own for the field's response): 20 s on 16 vCPUs (AMD EPYC).", "Our DFT code, RPA@r²SCAN dielectric matrix at one q-point with its ground state (14 atoms, 1 k-point, 1,456 empty bands, 150 eV screening cutoff): 26 s on 16 vCPUs (AMD EPYC).", "Our DFT code, DD-RSH-CAM single point (14 atoms, 3×3×3 k-mesh): 30 s on 16 vCPUs (AMD EPYC).", "Our DFT code, r²SCAN single point (14 atoms, 3×3×3 k-mesh): 5 s on 4 vCPUs (AMD EPYC 9R45).", "Our DFT code, HSE06 single point (14 atoms, 3×3×3 k-mesh): 29 s on 16 vCPUs (AMD EPYC).", "Our DFT code, r²SCAN single point with band energies (14 atoms, 4×4×4 k-mesh, bands at 4 k-points): 10 s on 4 vCPUs (AMD EPYC).", "Our DFT code, r²SCAN DFPT Γ-point phonons, permittivity and Born charges with their ground state (14 atoms, 4×4×4 k-mesh, further k-points of its own for the field's response): 1.8 min on 4 vCPUs (AMD EPYC 9R45).", "pydefect, finite-size charge corrections, 12 runs: 2 to 3 s each on 4 vCPUs, summing to 26 s.", "Its runs, timed or not, include those on the perfect crystal, and the semilocal search for the defect's structures."]}}